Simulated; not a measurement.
{"formula": "Cu2HgSnSe3S", "space_group": "Cm", "property": "Seebeck coefficient against doping and temperature", "of": {"carriers": "holes"}, "method": {"name": "Boltzmann equation at a constant relaxation time, on HSE06's bands with spin–orbit coupling, as our own script fitted them to its levels and r²SCAN's", "program": "The DFT code and BoltzTraP2 26.3.1", "known_error": "In our tests on five undoped semimetals at 300 K, it had the wrong sign in two, and missed the measured coefficients by 8 to 79 μV/K, while it gave another, Fe₂VAl, a false gap of about 1 eV. In later tests with the DFT code on ScAs and WSi₂, whose bands overlap by over 1 eV, it had the right signs, and missed their small coefficients by up to 7 μV/K. In our tests on 16 doped crystals with gaps under 1 eV in r²SCAN, it missed 66 measured coefficients by 20 μV/K in the median, and nine in ten by under 70."}, "notes": ["BoltzTraP2 interpolated the bands from 404 k-points that symmetry leaves distinct, and misses further points near the edges by about 2 meV.", "The undoped values hang on the gap, and the coefficient above all on the assumption that electrons and holes have the same relaxation time. At 300 K they hold only for a perfect crystal, since a real one's defects can outnumber so few carriers.", "Each mass is that of one parabolic band with as many holes and the same conductivity or Seebeck coefficient. Those are of the holes alone, and count the undoped crystal's own among them.", "The values without an axis are for grains of all orientations side by side. In so low a symmetry the axes are the conductivity's principal ones, which are found anew at each doping and temperature.", "While one sign of carrier conducts, the coefficient depends on how the relaxation time changes with energy, and not on its length. The second set of values has scattering in proportion to the density of states, which in doped crystals missed measurements by more, nearly always falling short, and sometimes had the wrong sign.", "Doping only moves the Fermi level in the static crystal's bands, which is crude at 10²¹ per cm³. Phonon drag and polarons are left out, and whether the crystal can be so doped or so heated isn't calculated.", "The remaining notes are on the crystal's structure and ground state.", "r²SCAN puts Cu's and Ag's filled d levels too high, so such a compound's gap is typically 0.6 to 1.1 eV too narrow, and can close."], "caution": "Some of these results are doubtful; see the notes after them.", "values": {"net_doping_per_cm3": [1e+18, 1e+19, 1e+20, 1e+21], "seebeck_coefficient_microvolt_per_K": {"300 K": [504, 311, 146, 51], "600 K": [338, 421, 238, 97], "900 K": [-104, 340, 297, 133]}, "seebeck_coefficient_with_scattering_by_density_of_states_microvolt_per_K": {"300 K": [413, 228, 83, 25], "600 K": [-391, 173, 156, 48], "900 K": [-222, -282, 130, 69]}, "seebeck_coefficient_by_axis_microvolt_per_K": {"best conducting": {"300 K": [494, 302, 137, 47], "600 K": [371, 408, 225, 90], "900 K": [-90, 347, 284, 126]}, "second": {"300 K": [517, 323, 153, 53], "600 K": [314, 431, 247, 98], "900 K": [-107, 332, 303, 133]}, "third": {"300 K": [509, 316, 152, 55], "600 K": [315, 430, 248, 103], "900 K": [-118, 337, 308, 142]}}, "conductivity_over_relaxation_time_1e18_per_ohm_m_s": {"300 K": [0.04, 0.4, 4.0, 36], "600 K": [0.054, 0.39, 3.9, 36], "900 K": [0.39, 0.46, 3.7, 34]}, "conductivity_over_relaxation_time_by_axis_1e18_per_ohm_m_s": {"best conducting": {"300 K": [0.056, 0.56, 5.4, 41], "600 K": [0.067, 0.5, 4.8, 39], "900 K": [0.42, 0.54, 4.4, 37]}, "second": {"300 K": [0.032, 0.32, 3.5, 35], "600 K": [0.05, 0.35, 3.5, 34], "900 K": [0.38, 0.43, 3.4, 32]}, "third": {"300 K": [0.031, 0.31, 3.2, 34], "600 K": [0.047, 0.33, 3.3, 33], "900 K": [0.37, 0.41, 3.3, 32]}}, "undoped_seebeck_coefficient_microvolt_per_K": {"300 K": -533, "600 K": -249, "900 K": -157}, "undoped_seebeck_coefficient_with_scattering_by_density_of_states_microvolt_per_K": {"300 K": -651, "600 K": -310, "900 K": -203}, "undoped_seebeck_coefficient_by_axis_microvolt_per_K": {"best conducting": {"300 K": -511, "600 K": -235, "900 K": -150}, "second": {"300 K": -531, "600 K": -248, "900 K": -155}, "third": {"300 K": -562, "600 K": -266, "900 K": -168}}, "undoped_conductivity_over_relaxation_time_1e18_per_ohm_m_s": {"300 K": 0.00049, "600 K": 0.07, "900 K": 0.46}, "undoped_conductivity_over_relaxation_time_by_axis_1e18_per_ohm_m_s": {"best conducting": {"300 K": 0.00057, "600 K": 0.076, "900 K": 0.49}, "second": {"300 K": 0.00046, "600 K": 0.068, "900 K": 0.45}, "third": {"300 K": 0.00045, "600 K": 0.066, "900 K": 0.44}}, "undoped_carriers_of_each_sign_per_cm3": {"300 K": 1300000000000000.0, "600 K": 2.2e+17, "900 K": 1.7e+18}, "fermi_level_below_the_valence_band_top_eV": {"300 K": [-0.08, -0.01, 0.07, 0.26], "600 K": [-0.22, -0.1, 0.03, 0.25], "900 K": [-0.33, -0.21, -0.03, 0.22]}, "conductivity_mass_in_electron_masses": {"300 K": [0.71, 0.71, 0.7, 0.78], "600 K": [0.72, 0.72, 0.73, 0.79], "900 K": [0.76, 0.76, 0.77, 0.83]}, "seebeck_mass_in_electron_masses": {"300 K": [1.1, 1.1, 1.3, 1.7], "600 K": [1.4, 1.4, 1.4, 1.7], "900 K": [1.5, 1.5, 1.6, 1.7]}, "highest_power_factor_over_relaxation_time_1e10_W_per_m_K2_s": {"300 K": 9.9, "600 K": 33, "900 K": 60}, "doping_at_that_power_factor_per_cm3": {"300 K": 5e+20, "600 K": 8e+20, "900 K": 1e+21}, "seebeck_coefficient_at_that_power_factor_microvolt_per_K": {"300 K": 72, "600 K": 106, "900 K": 133}, "with_a_coefficient_of_at_least_100_microvolt_per_K": {"highest_power_factor_over_relaxation_time_1e10_W_per_m_K2_s": {"300 K": 9.7}, "doping_at_that_power_factor_per_cm3": {"300 K": 2e+20}, "seebeck_coefficient_at_that_power_factor_microvolt_per_K": {"300 K": 100}}, "gap_of_these_bands_eV": 0.4}, "structure": {"cell": {"a": 8.185, "b": 8.199, "c": 6.979, "beta": 125.59}, "sites": [["Cu", "4b", 0, 0.2354, 0], ["Hg", "2a", 0.4898, 0, 0.4815], ["Sn", "2a", 0.9987, 0, 0.4839], ["Se", "2a", 0.611, 0, 0.1987], ["Se", "4b", 0.1371, 0.2431, 0.7715], ["S", "2a", 0.0982, 0, 0.2107]], "relaxed_in": "r²SCAN", "starting_structure": "a calculated one from the Open Quantum Materials Database"}, "ground_state": {"method": "r²SCAN", "program": "dft", "energy_above_hull_meV_per_atom": 11, "magnetic_order": "none"}, "notes_on_the_results": {"notes": ["The bands are r²SCAN's, corrected by a fit to HSE06's own levels at 54 k-points. Near the edges the fit misses a point that is left out of it by about 20 meV, on average.", "The bands have a gap of 0.40 eV, against next to no gap or overlap in r²SCAN with spin–orbit coupling. HSE06 was made self-consistent on a thin k-mesh, which can widen a narrow gap by about 0.05 eV.", "Within 0.3 eV of their top, the valence bands have maxima at Γ (one valley) and at Γ (one valley, 0.17 eV lower). Near the valence band's top the fit misses one of HSE06's own levels by 57 meV, so a valley there may be only the fit's, and the holes' masses and coefficients may be well off.", "If the real crystal has a gap, even HSE06 may leave it too narrow or closed, since the structure was relaxed without one, which can move the bonds that set it.", "The undoped crystal's own electrons and holes change the coefficient by 10 μV/K or more up to 10¹⁸ per cm³ at 600 K and up to 10¹⁹ at 900 K, and the second set's often at heavier doping and lower temperature too. Those values, of which some even have their sign reversed, hang on the gap, and on giving electrons and holes the same relaxation time.", "The highest power factor is sought among the dopings of 10¹⁷ to 10²¹ per cm³ that give the coefficient the carriers' own sign, and leave the Fermi level within 0.5 eV of the gap. At 900 K it is still rising at one of those limits. At 300 K its coefficient is under 100 μV/K in size, so the carriers' own conduction of heat would leave a poor thermoelectric."]}, "run_times": {"this_property": ["r²SCAN+SOC single point with band energies, 8 runs (8 atoms, 245 k-points): from 40 s (bands at 8 k-points) to 82 s (bands at 115 k-points) on 16 vCPUs (AMD EPYC), summing to 8.3 min.", "Gaussian-process model of a hybrid's correction to the bands, 4 runs: 2 to 4 s each on 4 vCPUs (Intel Xeon), summing to 12 s.", "HSE06+SOC single point with band energies, 3 runs (8 atoms, 16 k-points, light settings): from 3.5 min (bands at 14 k-points) to 4.4 min (bands at 18 k-points) on 16 vCPUs (AMD EPYC), summing to 12 min.", "BoltzTraP2, band interpolation and Boltzmann transport (8 atoms, 10 bands, 404 irreducible k-points): 18 s on 4 vCPUs (Intel Xeon).", "BoltzTraP2, band interpolation and search for valleys (8 atoms, 10 bands, 404 irreducible k-points): 17 s on 4 vCPUs (Intel Xeon).", "Together these used 5.4 vCPU-hours."]}}